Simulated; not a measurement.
{"series": "A vacancy of N, in a stack of orthorhombic Hf₀.₅Zr₀.₅O₂ between TiN(111) electrodes with 5.6 more O per nm², by its depth", "what_changes": "its depth", "about": "These values are gathered from the members' own records, and the series may have further members that aren't given here. A pair of members is compared in the methods that have both. The methods disagree on it if two put it in opposite orders, each by more than any stated margin, and it's otherwise too close to tell if one is within that margin. Signs are counted likewise. A percentage is null where the mean size is within the margin. Agreement between methods doesn't show that they're right.", "quantities": [{"quantity": "the formation energy at the electrode's Fermi level, with atoms from their elements, in eV", "methods_and_checks": ["Plane-wave PAW DFT, with waves that fade out about a cutoff of 510 eV and end at 561, a shifted 2×2×1 k-mesh and 0.2 eV of Gaussian smearing, extrapolated to none. The meta-GGA r²SCAN relaxed all the atoms, and so did the screened hybrid HSE06 for a defect that was put over 3.5 Å into the oxide. The other values, with the meta-GGA LAK's and the GGA PBEsol's, are single points on r²SCAN's structures. Each functional's last run had a search for lower electronic states, and a free spin unless a note says otherwise. A hybrid gives the oxide the widest gap of these, and is the least suited to the metal. Against 10 measured barriers for electrons, in stacks with stoichiometric interfaces, HSE06 was 1.34 eV off on average (42% of their size), mostly too low. That failed our check, as it did no better between like cases than predicting no change. Against 8 measured barriers for electrons, in stacks with oxidised interfaces, HSE06 was 0.80 eV off on average (25% of their size), mostly too low. That failed our check, as it did no better between like cases than predicting no change. A defect's shift of the barrier had the measured sign in 9 of 9 cases in HSE06, as a median over sites, though 7 of those medians were under 0.1 eV. No formation energy or size of a shift was checked. The cell is neutral, so any charge on the defect comes from the electrodes, whose Fermi level sets it. Every value is for this cell's 6.3 × 10¹³ defects per cm², with no correction to a lone defect. Inside the oxide that density favours smaller charges, lowers a positive defect's levels and raises a negative one's. No value has vibrations or temperature. The oxide's first layer at interface 1 is polarised the other way, which makes a head-to-head wall about 5 Å in, with an extra O atom. The Zr atoms at the head-to-head wall can trap electrons, which then count in the charge state of a defect beside them."], "members": [{"member": "3.5 Å inside the electrode from interface 1, where N74 had six Ti", "note": "In LAK, r²SCAN and PBEsol the oxide's inner atoms hold a little charge at the Fermi level, in the tails of the electrode's states or in states of their own. The clean oxide has filled states of its own in its gap, 1.1 eV under the Fermi level in r²SCAN. With a free spin HSE06 makes a false magnet of this electrode (0.19 μB on its average atom), so its values here have no spin.", "HSE06": 2.66, "LAK": 2.92, "r²SCAN": 3.05, "PBEsol": 2.8}, {"member": "1.1 Å inside the electrode from interface 1, where N102 had six Ti", "note": "In LAK, r²SCAN and PBEsol the oxide's inner atoms hold a little charge at the Fermi level, in the tails of the electrode's states or in states of their own. The clean oxide has filled states of its own in its gap, 1.1 eV under the Fermi level in r²SCAN. With a free spin HSE06 makes a false magnet of this electrode (0.19 μB on its average atom), so its values here have no spin.", "HSE06": 3.33, "LAK": 3.27, "r²SCAN": 3.59, "PBEsol": 3.57}], "agreement": {"margin": 0.05, "all methods": {"on_each_member's_sign": {"agree": 2, "disagree": 0}, "on_each_pair's_order": {"agree": 1, "disagree": 0}}, "LAK against HSE06": {"on_each_member's_sign": {"agree": 2, "disagree": 0}, "on_each_pair's_order": {"agree": 1, "disagree": 0}, "mean_difference": 0.1, "mean_absolute_difference_as_percent_of_the_mean_size": 5.3, "mean_absolute_difference_in_changes_between_members_as_percent_of_their_mean_size": 47.8}, "r²SCAN against HSE06": {"on_each_member's_sign": {"agree": 2, "disagree": 0}, "on_each_pair's_order": {"agree": 1, "disagree": 0}, "mean_difference": 0.325, "mean_absolute_difference_as_percent_of_the_mean_size": 10.9, "mean_absolute_difference_in_changes_between_members_as_percent_of_their_mean_size": 19.4}, "PBEsol against HSE06": {"on_each_member's_sign": {"agree": 2, "disagree": 0}, "on_each_pair's_order": {"agree": 1, "disagree": 0}, "mean_difference": 0.19, "mean_absolute_difference_as_percent_of_the_mean_size": 6.3, "mean_absolute_difference_in_changes_between_members_as_percent_of_their_mean_size": 14.9}}}, {"quantity": "the shift of the electron barrier at the nearer interface, in eV", "methods_and_checks": ["Plane-wave PAW DFT, with waves that fade out about a cutoff of 510 eV and end at 561, a shifted 2×2×1 k-mesh and 0.2 eV of Gaussian smearing, extrapolated to none. The meta-GGA r²SCAN relaxed all the atoms, and so did the screened hybrid HSE06 for a defect that was put over 3.5 Å into the oxide. The other values, with the meta-GGA LAK's and the GGA PBEsol's, are single points on r²SCAN's structures. Each functional's last run had a search for lower electronic states, and a free spin unless a note says otherwise. A hybrid gives the oxide the widest gap of these, and is the least suited to the metal. Against 10 measured barriers for electrons, in stacks with stoichiometric interfaces, HSE06 was 1.34 eV off on average (42% of their size), mostly too low. That failed our check, as it did no better between like cases than predicting no change. Against 8 measured barriers for electrons, in stacks with oxidised interfaces, HSE06 was 0.80 eV off on average (25% of their size), mostly too low. That failed our check, as it did no better between like cases than predicting no change. A defect's shift of the barrier had the measured sign in 9 of 9 cases in HSE06, as a median over sites, though 7 of those medians were under 0.1 eV. No formation energy or size of a shift was checked. The cell is neutral, so any charge on the defect comes from the electrodes, whose Fermi level sets it. Every value is for this cell's 6.3 × 10¹³ defects per cm², with no correction to a lone defect. Inside the oxide that density favours smaller charges, lowers a positive defect's levels and raises a negative one's. No value has vibrations or temperature. The oxide's first layer at interface 1 is polarised the other way, which makes a head-to-head wall about 5 Å in, with an extra O atom. The Zr atoms at the head-to-head wall can trap electrons, which then count in the charge state of a defect beside them."], "members": [{"member": "3.5 Å inside the electrode from interface 1, where N74 had six Ti", "note": "In LAK, r²SCAN and PBEsol the oxide's inner atoms hold a little charge at the Fermi level, in the tails of the electrode's states or in states of their own. The clean oxide has filled states of its own in its gap, 1.1 eV under the Fermi level in r²SCAN. With a free spin HSE06 makes a false magnet of this electrode (0.19 μB on its average atom), so its values here have no spin.", "HSE06": -0.03, "LAK": -0.01, "r²SCAN": -0.01, "PBEsol": -0.01}, {"member": "1.1 Å inside the electrode from interface 1, where N102 had six Ti", "note": "In LAK, r²SCAN and PBEsol the oxide's inner atoms hold a little charge at the Fermi level, in the tails of the electrode's states or in states of their own. The clean oxide has filled states of its own in its gap, 1.1 eV under the Fermi level in r²SCAN. With a free spin HSE06 makes a false magnet of this electrode (0.19 μB on its average atom), so its values here have no spin.", "HSE06": 0.03, "LAK": 0.02, "r²SCAN": 0.02, "PBEsol": 0.01}], "agreement": {"margin": 0.02, "all methods": {"on_each_member's_sign": {"agree": 0, "disagree": 0, "too_close_to_tell": 2}, "on_each_pair's_order": {"agree": 0, "disagree": 0, "too_close_to_tell": 1}}, "LAK against HSE06": {"on_each_member's_sign": {"agree": 0, "disagree": 0, "too_close_to_tell": 2}, "on_each_pair's_order": {"agree": 1, "disagree": 0}, "mean_difference": 0.005, "mean_absolute_difference_as_percent_of_the_mean_size": 50.0, "mean_absolute_difference_in_changes_between_members_as_percent_of_their_mean_size": 50.0}, "r²SCAN against HSE06": {"on_each_member's_sign": {"agree": 0, "disagree": 0, "too_close_to_tell": 2}, "on_each_pair's_order": {"agree": 1, "disagree": 0}, "mean_difference": 0.005, "mean_absolute_difference_as_percent_of_the_mean_size": 50.0, "mean_absolute_difference_in_changes_between_members_as_percent_of_their_mean_size": 50.0}, "PBEsol against HSE06": {"on_each_member's_sign": {"agree": 0, "disagree": 0, "too_close_to_tell": 2}, "on_each_pair's_order": {"agree": 0, "disagree": 0, "too_close_to_tell": 1}, "mean_difference": 0.0, "mean_absolute_difference_as_percent_of_the_mean_size": 66.7, "mean_absolute_difference_in_changes_between_members_as_percent_of_their_mean_size": 66.7}}}]}